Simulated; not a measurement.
{"formula": "Y3MgIr8", "space_group": "R3m", "property": "Mössbauer parameters", "of": {"nucleus": "193Ir"}, "method": {"name": "r²SCAN", "program": "dft", "known_error": "These runs use's own PAW data, which differ from the ground state's."}, "notes": ["Spin–orbit coupling is left out, which can move the gradients at and beside Ir. In our tests it moved some heavy elements' by next to nothing, and Bi's in Bi₂Se₃ by over half."], "values": {"sites": {"Ir1": {"isomer_shift_mm_per_s": 0.99, "quadrupole_splitting_mm_per_s": -3.23, "Vzz_1e21_V_per_m2": -20.9, "asymmetry": 0, "Vzz_axis": "along c"}, "Ir2": {"isomer_shift_mm_per_s": 1.07, "quadrupole_splitting_mm_per_s": -3.32, "Vzz_1e21_V_per_m2": -21.5, "asymmetry": 0, "Vzz_axis": "along c"}, "Ir3": {"isomer_shift_mm_per_s": 1.05, "quadrupole_splitting_mm_per_s": -3.56, "Vzz_1e21_V_per_m2": -23.1, "asymmetry": 0.02, "Vzz_axis": "at 35° to its shortest bond (to Ir)"}, "Ir4": {"isomer_shift_mm_per_s": 1.05, "quadrupole_splitting_mm_per_s": -3.25, "Vzz_1e21_V_per_m2": -21.1, "asymmetry": 0.01, "Vzz_axis": "at 35° to its shortest bond (to Ir)"}}, "mean_isomer_shift_mm_per_s": 1.05}, "structure": {"cell": {"a": 5.295, "c": 25.957}, "sites": [["Y", "3a", 0, 0, 0], ["Y", "3a", 0, 0, 0.1272], ["Y", "3a", 0, 0, 0.5066], ["Mg", "3a", 0, 0, 0.6295], ["Ir", "3a", 0, 0, 0.315], ["Ir", "3a", 0, 0, 0.8152], ["Ir", "9b", 0.1671, 0.8329, 0.398], ["Ir", "9b", 0.1669, 0.8331, 0.8993]], "relaxed_in": "r²SCAN", "starting_structure": "a calculated one from the Alexandria database"}, "ground_state": {"method": "r²SCAN", "program": "dft", "energy_above_hull_meV_per_atom": 7, "magnetic_order": "none"}, "notes_on_the_results": {"notes": ["The parameters are for atoms at rest. Velocities are for the γ ray of 73 keV. The splitting has the sign of eQVzz, for the ground level's tabulated quadrupole moment Q of +751 mb (Stone, IAEA, INDC(NDS)-0833, 2021). A site's number counts its element's sites in the structure's order.", "By Löwdin's projections in the DFT code, Ir2's d orbitals hold 8.00 electrons, and dxy + dx²−y² − (dxz + dyz)/2 − dz² is +0.29, with z along the axis of Vzz; Ir3's d orbitals hold 8.02 electrons, and dxy + dx²−y² − (dxz + dyz)/2 − dz² is +0.28, with z along the axis of Vzz; Ir4's d orbitals hold 8.03 electrons, and dxy + dx²−y² − (dxz + dyz)/2 − dz² is +0.31, with z along the axis of Vzz. These counts move charge from anions to cations, so they compare only between sites with like neighbours, and to about 0.03 electron. A positive imbalance makes Vzz more positive, but uneven p orbitals, which aren't counted, often outweigh it.", "The isomer shift is against Ir metal, from the density at the nucleus by a straight line that is fitted to the measured shifts of 7 sites. So few sites make the known error itself unsure, and five of them are complex ions, which we calculated in salts of our own choice."]}, "run_times": {"this_property": ["r²SCAN single point with electric field gradients (12 atoms, 864 k-points): 3.0 min on 4 vCPUs (Intel Xeon).", "r²SCAN single point with electric field gradients on a coarser k-mesh as a check (12 atoms, 500 k-points): 67 s on 4 vCPUs (Intel Xeon).", "r²SCAN single point (12 atoms, 500 k-points): 55 s on 4 vCPUs (AMD EPYC).", "Together these used 20 vCPU-minutes."]}}